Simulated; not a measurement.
{"formula": "MoP2", "space_group": "Cmc2_1", "property": "Seebeck coefficient against doping and temperature", "of": {"carriers": "electrons"}, "method": {"name": "Boltzmann equation at a constant relaxation time, on HSE06's bands with spin–orbit coupling, as our own script fitted them to its levels and r²SCAN's", "program": "The DFT code and BoltzTraP2 26.3.1", "known_error": "In our tests on five undoped semimetals at 300 K, it had the wrong sign in two, and missed the measured coefficients by 8 to 79 μV/K, while it gave another, Fe₂VAl, a false gap of about 1 eV. In later tests with the DFT code on ScAs and WSi₂, whose bands overlap by over 1 eV, it had the right signs, and missed their small coefficients by up to 7 μV/K. Our only test on a doped crystal whose bands overlap by over 0.1 eV in r²SCAN was Cu₃SbSe₄, which is really a semiconductor, and there it missed measured coefficients by up to 370 μV/K."}, "notes": ["BoltzTraP2 interpolated the bands from 611 k-points that symmetry leaves distinct, and misses further points near the edges by about 6 meV.", "Each mass is that of one parabolic band with as many electrons and the same conductivity or Seebeck coefficient. Those are of the electrons alone, and count the undoped crystal's own among them.", "The values without an axis are for grains of all orientations side by side.", "While one sign of carrier conducts, the coefficient depends on how the relaxation time changes with energy, and not on its length. The second set of values has scattering in proportion to the density of states, which in doped crystals missed measurements by more, nearly always falling short, and sometimes had the wrong sign. Among undoped semimetals it had the measured sign in CoSi, NbP, NbAs, TaAs and ScAs, but on r²SCAN's bands not in Fe₂VAl.", "Doping only moves the Fermi level in the static crystal's bands, which is crude at 10²¹ per cm³. Phonon drag and polarons are left out, and whether the crystal can be so doped or so heated isn't calculated."], "caution": "Some of these results are doubtful; see the notes after them.", "structure": {"cell": {"a": 3.162, "b": 11.197, "c": 5.001}, "sites": [["Mo", "4a", 0, 0.0934, 0], ["P", "4a", 0, 0.2995, 0.1967], ["P", "4a", 0, 0.4311, 0.8808]], "relaxed_in": "r²SCAN", "starting_structure": "a calculated one from the Materials Project"}, "values": {"net_doping_per_cm3": [1e+18, 1e+19, 1e+20, 1e+21], "seebeck_coefficient_microvolt_per_K": {"300 K": [3, 3, 3, -11], "600 K": [1, 1, 0, -18], "900 K": [-2, -2, -4, -24]}, "seebeck_coefficient_with_scattering_by_density_of_states_microvolt_per_K": {"300 K": [-23, -23, -31, -30], "600 K": [-69, -69, -73, -42], "900 K": [-79, -79, -79, -46]}, "seebeck_coefficient_by_axis_microvolt_per_K": {"a": {"300 K": [7, 7, 7, -8], "600 K": [8, 8, 7, -13], "900 K": [7, 7, 5, -17]}, "b": {"300 K": [-18, -18, -18, -14], "600 K": [-33, -33, -33, -27], "900 K": [-44, -44, -44, -39]}, "c": {"300 K": [12, 12, 11, -11], "600 K": [15, 15, 13, -15], "900 K": [15, 14, 12, -19]}}, "conductivity_over_relaxation_time_1e18_per_ohm_m_s": {"300 K": [62, 62, 62, 67], "600 K": [63, 63, 63, 70], "900 K": [66, 66, 66, 74]}, "conductivity_over_relaxation_time_by_axis_1e18_per_ohm_m_s": {"a": {"300 K": [61, 61, 61, 61], "600 K": [62, 62, 62, 63], "900 K": [64, 64, 64, 67]}, "b": {"300 K": [44, 45, 46, 61], "600 K": [46, 46, 47, 64], "900 K": [48, 48, 49, 66]}, "c": {"300 K": [81, 81, 79, 78], "600 K": [83, 83, 82, 83], "900 K": [86, 86, 86, 89]}}, "undoped_seebeck_coefficient_microvolt_per_K": {"300 K": 3, "600 K": 1, "900 K": -2}, "undoped_seebeck_coefficient_with_scattering_by_density_of_states_microvolt_per_K": {"300 K": -23, "600 K": -69, "900 K": -79}, "undoped_seebeck_coefficient_by_axis_microvolt_per_K": {"a": {"300 K": 7, "600 K": 8, "900 K": 7}, "b": {"300 K": -18, "600 K": -33, "900 K": -44}, "c": {"300 K": 12, "600 K": 15, "900 K": 15}}, "undoped_conductivity_over_relaxation_time_1e18_per_ohm_m_s": {"300 K": 62, "600 K": 63, "900 K": 66}, "undoped_conductivity_over_relaxation_time_by_axis_1e18_per_ohm_m_s": {"a": {"300 K": 61, "600 K": 62, "900 K": 64}, "b": {"300 K": 44, "600 K": 46, "900 K": 48}, "c": {"300 K": 81, "600 K": 83, "900 K": 86}}, "undoped_carriers_of_each_sign_per_cm3": {"300 K": 6.5e+20, "600 K": 6.8e+20, "900 K": 7.3e+20}, "fermi_level_above_the_conduction_band_bottom_eV": {"300 K": [0.48, 0.48, 0.49, 0.63], "600 K": [0.49, 0.49, 0.5, 0.65], "900 K": [0.5, 0.5, 0.52, 0.67]}, "conductivity_mass_in_electron_masses": {"300 K": [0.38, 0.38, 0.38, 0.43], "600 K": [0.39, 0.39, 0.39, 0.44], "900 K": [0.4, 0.4, 0.41, 0.46]}, "seebeck_mass_in_electron_masses": {"300 K": [0.45, 0.45, 0.45, 0.45], "600 K": [0.46, 0.46, 0.46, 0.46], "900 K": [0.46, 0.46, 0.46, 0.47]}, "highest_power_factor_over_relaxation_time_1e10_W_per_m_K2_s": {"300 K": 0.79, "600 K": 2.3, "900 K": 4.4}, "doping_at_that_power_factor_per_cm3": {"300 K": 1e+21, "600 K": 1e+21, "900 K": 1e+21}, "seebeck_coefficient_at_that_power_factor_microvolt_per_K": {"300 K": -11, "600 K": -18, "900 K": -24}, "overlap_of_these_bands_eV": 0.59}, "ground_state": {"method": "r²SCAN", "program": "dft", "energy_above_hull_meV_per_atom": 0, "magnetic_order": "none"}, "notes_on_the_results": {"notes": ["The bands are r²SCAN's, corrected by a fit to HSE06's own levels at 94 k-points. Near the edges the fit misses a point that is left out of it by about 9 meV, on average.", "The bands have an overlap of 0.59 eV, against an overlap of 0.66 eV in r²SCAN with spin–orbit coupling. A narrow gap or an overlap can change much with the method, and these results with it.", "Within 0.3 eV of their bottom, the conduction bands have minima at a point near k = (0.08, 0.78, 0) (4 valleys, with one spin) and at a point near k = (0.08, 0.75, 0) (4 valleys, with one spin, 0.12 eV higher). Here k is in the reciprocal axes of the conventional cell. Valleys with a barrier of under 15 meV between them count as one. Where the coupling parts the spins, a valley that is named for a point may lie beside it.", "If the real crystal has a gap, even HSE06 may leave it too narrow or closed, since the structure was relaxed without one, which can move the bonds that set it.", "The undoped crystal's own electrons and holes change the coefficient by 10 μV/K or more up to 10²⁰ per cm³ at 300 K, up to 10²⁰ at 600 K and up to 10²¹ at 900 K, and the second set's often at heavier doping and lower temperature too. Those values, of which some even have their sign reversed, hang on the overlap, and on giving electrons and holes the same relaxation time.", "The undoped values hang on the overlap, and the coefficient above all on the assumption that electrons and holes have the same relaxation time. At 300 and 600 K the two sets disagree even in its sign, so the bands alone don't settle it.", "The highest power factor is sought among the dopings of 10¹⁷ to 10²¹ per cm³ that give the coefficient the carriers' own sign, and leave the Fermi level within 0.5 eV of the overlap. At 300, 600 and 900 K it is still rising at one of those limits. At 300, 600 and 900 K its coefficient is under 100 μV/K in size, so the carriers' own conduction of heat would leave a poor thermoelectric.", "The remaining notes are on the crystal's structure and ground state.", "Learned potentials relaxed some other structures of this formula and put them higher, and DFT didn't calculate them, so one may still be lower."]}, "run_times": {"this_property": ["r²SCAN+SOC single point with band energies, 8 runs (6 atoms, 600 k-points): from 11 s (bands at 26 k-points) to 25 s (bands at 130 k-points) on 16 vCPUs (AMD EPYC), summing to 2.4 min.", "Gaussian-process model of a hybrid's correction to the bands, 4 runs: 1 to 2 s each on 4 vCPUs (AMD EPYC), summing to 6 s.", "HSE06+SOC single point with band energies, 3 runs (6 atoms, 80 k-points, light settings): from 5.1 min (bands at 20 k-points) to 7.3 min (bands at 28 k-points) on 16 vCPUs (AMD EPYC), summing to 18 min.", "BoltzTraP2, band interpolation and Boltzmann transport (6 atoms, 14 bands, 611 irreducible k-points): 12 s on 4 vCPUs (AMD EPYC).", "BoltzTraP2, band interpolation and search for valleys (6 atoms, 14 bands, 611 irreducible k-points): 8 s on 4 vCPUs (AMD EPYC).", "Together these used 5.5 vCPU-hours."]}}